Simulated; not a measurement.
{"formula": "Sr4SnBiO", "space_group": "Cmcm", "property": "Mössbauer parameters", "of": {"nucleus": "119Sn"}, "method": {"name": "r²SCAN+rVV10", "program": "dft", "known_error": "In our tests its isomer shifts missed 27 measured ones by 0.12 mm/s on average, and its splittings were typically a quarter off, and too large for tin(II)."}, "notes": ["The parameters are for atoms at rest. Velocities are for the γ ray of 23.87 keV. The splitting has the sign of eQVzz, for the excited level's tabulated quadrupole moment Q of −132 mb (Stone, IAEA, INDC(NDS)-0833, 2021).", "The hyperfine field rests on the calculated magnetic order, leaves out its orbital and dipolar parts, and isn't given as a value. At Sb in Pd₂MnSb it was 15% too large (Phys. Rev. C 13, OSTI 7362589).", "The isomer shift is against CaSnO₃ or SnO₂, from the density at the nucleus by a straight line that is fitted to the measured shifts of 27 sites. How well it ranks similar crystals hasn't been tested.", "Spin–orbit coupling is left out, which can move the gradients at and beside Sn and Bi. In our tests it moved some heavy elements' by next to nothing, and Bi's in Bi₂Se₃ by over half.", "The gradients are those of the magnetic state, whose order, uneven filling of the orbitals or slight distortion can give a site a gradient or an asymmetry that the structure's symmetry forbids."], "caution": "The crystal's structure or ground state is in some doubt; see the notes after the results.", "values": {"sites": {"Sn": {"isomer_shift_mm_per_s": 1.98, "quadrupole_splitting_mm_per_s": -0.97, "Vzz_1e21_V_per_m2": 11.5, "asymmetry": 0.34, "Vzz_axis": "along b (towards a neighbouring Sr)", "contact_hyperfine_field_T": null}}}, "structure": {"cell": {"a": 7.118, "b": 17.226, "c": 7.103}, "sites": [["Sr", "4c", 0, 0.0844, 0.25], ["Sr", "4c", 0, 0.4155, 0.25], ["Sr", "8d", 0.25, 0.25, 0], ["Sn", "4c", 0, 0.887, 0.25], ["Bi", "4c", 0, 0.6122, 0.25], ["O", "4c", 0, 0.2493, 0.25]], "relaxed_in": "r²SCAN+rVV10", "starting_structure": "a calculated one from the Alexandria database"}, "ground_state": {"method": "r²SCAN+rVV10", "program": "dft", "energy_above_hull_meV_per_atom": 97, "magnetic_order": "antiferromagnetic", "kind_of_order_is_decided_in_this_method": false}, "notes_on_the_results": {"notes": ["At Sn, a coarser mesh of k-points changes the quadrupole splitting by 0.07 mm/s.", "At Sn the calculation gives a contact hyperfine field of size 5.9 T.", "By Löwdin's projections, Sn's valence shell holds 1.35 s and 3.15 p electrons, of which the p orbital along the axis of Vzz holds 0.94 electrons, and the two across it 1.10 each on average. These counts move charge from anions to cations, so they compare only between sites with like neighbours, and to about 0.03 electron. In our tests an imbalance of under 0.2 electron followed the gradient poorly. In a few test crystals an s electron was worth about +3.6 mm/s of shift, and a p electron −0.4.", "The remaining notes are on the crystal's structure and ground state.", "The magnetic order is undecided, since the lowest states are too close to rank with confidence. Only some starts reach its moments, and DFT often gives such a metal moments that the real one lacks, so this one's may not be real.", "Spin–orbit coupling takes the ground state's largest spin moment from 0.19 to 0.12 μB."]}, "run_times": {"this_property": ["r²SCAN+rVV10 single point with electric field gradients, 2 runs (28 atoms, spin-polarised): 47 s (60 k-points) and 95 s (150 k-points) on 16 vCPUs (AMD EPYC).", "r²SCAN+rVV10 single point (28 atoms, 100 k-points, spin-polarised): 2.8 min on 16 vCPUs (Intel Xeon).", "Together these used 83 vCPU-minutes."]}}